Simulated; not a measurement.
{"formula": "Cr2(CN2)3", "space_group": "R-3c", "property": "phonon spectrum", "method": {"name": "harmonic phonons by finite displacements in r²SCAN", "program": "The DFT code for the forces and phonopy 4.13 for the interpolation, with our own scripts for the force constants and sums", "known_error": "In our tests of r²SCAN on magnetic insulators, mostly with a U, the highest optical frequency at Γ, without any longitudinal shift, was typically 1% from the measured one and at worst 35% (17 crystals), and the entropy, which lacks the spins' part, up to 22% too low (4)."}, "notes": ["The force constants are from frozen waves at 4 distinct wavevectors, on a superlattice that is at least 10 Å across.", "The LO–TO splitting is from Born charges and ε∞ found by perturbation theory with PBEsol+U, on the crystal as relaxed in PBEsol+U, with a U of 2.8 eV on Cr, so the longitudinal modes and the highest frequency are less sure than the rest.", "The sums over the modes are given whether or not the crystal survives to each temperature, and leave out anharmonicity, thermal expansion and the spins' part.", "An instability between the calculated wavevectors could be missed, as could a weak one to a uniform strain.", "The Debye temperature is that of a Debye spectrum with the same mean frequency, and can lie far from the usual one, which rests on the sound waves.", "The dispersion's lines are in the reciprocal axes of the conventional cell, and run from Γ up to the wave that doubles the primitive cell. A point with * is interpolated, which is least sure for the lowest branches, and can make a real mode imaginary. At ζ = 0 the longitudinal modes have their shift for that direction.", "Wavevectors q are in the reciprocal axes of the conventional cell.", "The remaining notes are on the crystal's structure and ground state.", "r²SCAN can choose the wrong magnetic order, or give one to a crystal that really has none."], "caution": "The crystal's structure or ground state is in some doubt; see the notes after the results.", "values": {"has_imaginary_modes": false, "highest_frequency_cm-1": 2197, "optical_frequencies_at_gamma_cm-1": [77, 77, 192, 192, 199, 224, 231, 242, 252, 252, 264, 264, 266, 291, 291, 301, 326, 326, 335, 335, 363, 363, 367, 371, 371, 393, 395, 396, 400, 400, 402, 402, 411, 411, 414, 414, 432, 436, 458, 632, 632, 640, 640, 645, 647, 690, 690, 696, 696, 708, 713, 1345, 1345, 1347, 1360, 1360, 1370, 2051, 2051, 2063, 2069, 2069, 2196], "frequencies_at_zone_boundary_cm-1": {"q = (0, 0, 3/2)": [53, 53, 53, 53, 193, 193, 208, 208, 212, 212, 212, 212, 263, 263, 295, 295, 300, 300, 300, 300, 317, 317, 317, 317, 377, 377, 377, 377, 391, 391, 397, 397, 397, 397, 409, 409, 409, 409, 442, 442, 487, 487, 636, 636, 636, 636, 646, 646, 693, 693, 693, 693, 711, 711, 1353, 1353, 1353, 1353, 1359, 1359, 2061, 2061, 2061, 2061, 2193, 2193], "q = (0, 1/2, 1)": [90, 95, 142, 164, 184, 184, 193, 198, 213, 220, 224, 229, 233, 239, 261, 264, 268, 270, 281, 289, 331, 339, 345, 354, 368, 372, 384, 385, 392, 392, 393, 400, 401, 402, 405, 414, 417, 417, 431, 443, 445, 457, 633, 634, 641, 644, 647, 649, 692, 693, 694, 696, 711, 712, 1345, 1354, 1354, 1354, 1355, 1364, 2056, 2068, 2081, 2089, 2096, 2124], "q = (1/2, 0, 1/2)": [93, 93, 131, 131, 196, 196, 207, 207, 212, 212, 222, 222, 233, 233, 268, 268, 271, 271, 292, 292, 321, 321, 339, 339, 377, 377, 387, 387, 390, 390, 400, 400, 404, 404, 411, 411, 419, 419, 437, 437, 452, 452, 633, 633, 643, 643, 647, 647, 691, 691, 695, 695, 713, 713, 1345, 1345, 1354, 1354, 1364, 1364, 2068, 2068, 2070, 2070, 2117, 2117]}, "dispersion_cm-1": {"(ζ, 0, 0)": {"ζ = 0": [0, 0, 0, 77, 77, 192, 192, 199, 224, 231, 242, 252, 252, 264, 264, 266, 291, 291, 301, 326, 326, 335, 342, 363, 363, 367, 371, 380, 393, 395, 396, 400, 400, 402, 411, 411, 411, 414, 432, 435, 436, 458, 632, 632, 640, 645, 647, 647, 690, 690, 696, 703, 708, 713, 1345, 1345, 1347, 1360, 1360, 1370, 2051, 2051, 2063, 2069, 2080, 2196], "ζ = 3/4*": [70, 86, 107, 120, 146, 189, 201, 204, 207, 215, 228, 236, 252, 258, 267, 274, 279, 289, 296, 300, 314, 330, 334, 341, 367, 380, 383, 386, 388, 389, 398, 400, 400, 400, 411, 411, 415, 417, 440, 444, 455, 466, 633, 637, 640, 641, 646, 646, 690, 694, 694, 696, 711, 713, 1347, 1349, 1354, 1354, 1359, 1363, 2060, 2061, 2069, 2071, 2135, 2166], "ζ = 3/2": [90, 95, 142, 164, 184, 184, 193, 198, 213, 220, 224, 229, 233, 239, 261, 264, 268, 270, 281, 289, 331, 339, 345, 354, 368, 372, 384, 385, 392, 392, 393, 400, 401, 402, 405, 414, 417, 417, 431, 443, 445, 457, 633, 634, 641, 644, 647, 649, 692, 693, 694, 696, 711, 712, 1345, 1354, 1354, 1354, 1355, 1364, 2056, 2068, 2081, 2089, 2096, 2124]}, "(ζ, ζ, 0)": {"ζ = 0": [0, 0, 0, 77, 77, 192, 192, 199, 224, 231, 242, 252, 252, 264, 264, 266, 291, 291, 301, 326, 326, 335, 342, 363, 363, 367, 371, 380, 393, 395, 396, 400, 400, 402, 411, 411, 411, 414, 432, 435, 436, 458, 632, 632, 640, 645, 647, 647, 690, 690, 696, 703, 708, 713, 1345, 1345, 1347, 1360, 1360, 1370, 2051, 2051, 2063, 2069, 2080, 2196], "ζ = 1/3*": [135, 139, 150, 152, 170, 171, 176, 178, 208, 213, 216, 231, 236, 237, 265, 270, 274, 279, 294, 303, 316, 329, 343, 346, 367, 369, 377, 384, 388, 391, 394, 396, 406, 410, 412, 414, 418, 422, 441, 442, 447, 448, 632, 632, 643, 643, 648, 648, 692, 693, 695, 695, 712, 712, 1345, 1349, 1351, 1359, 1360, 1363, 2060, 2068, 2079, 2091, 2103, 2107], "ζ = 1/2": [90, 95, 142, 164, 184, 184, 193, 198, 213, 220, 224, 229, 233, 239, 261, 264, 268, 270, 281, 289, 331, 339, 345, 354, 368, 372, 384, 385, 392, 392, 393, 400, 401, 402, 405, 414, 417, 417, 431, 443, 445, 457, 633, 634, 641, 644, 647, 649, 692, 693, 694, 696, 711, 712, 1345, 1354, 1354, 1354, 1355, 1364, 2056, 2068, 2081, 2089, 2096, 2124]}, "(0, 0, ζ)": {"ζ = 0": [0, 0, 0, 77, 77, 192, 192, 201, 224, 231, 242, 252, 252, 264, 264, 266, 291, 291, 301, 326, 326, 335, 335, 363, 363, 367, 371, 371, 393, 396, 400, 400, 402, 402, 411, 411, 414, 414, 432, 436, 445, 498, 632, 632, 640, 640, 645, 647, 690, 690, 696, 696, 708, 713, 1345, 1345, 1347, 1360, 1360, 1370, 2051, 2051, 2069, 2069, 2171, 2196], "ζ = 3/4*": [28, 28, 70, 70, 109, 197, 197, 200, 209, 232, 232, 246, 250, 257, 286, 286, 294, 294, 297, 319, 319, 331, 331, 331, 366, 366, 378, 378, 391, 394, 399, 399, 399, 399, 409, 409, 413, 413, 436, 445, 462, 497, 634, 634, 638, 638, 645, 646, 691, 691, 695, 695, 709, 712, 1347, 1347, 1351, 1358, 1358, 1366, 2054, 2054, 2067, 2067, 2180, 2197], "ζ = 3/2": [53, 53, 53, 53, 193, 193, 208, 208, 212, 212, 212, 212, 263, 263, 295, 295, 300, 300, 300, 300, 317, 317, 317, 317, 377, 377, 377, 377, 391, 391, 397, 397, 397, 397, 409, 409, 409, 409, 442, 442, 487, 487, 636, 636, 636, 636, 646, 646, 693, 693, 693, 693, 711, 711, 1353, 1353, 1353, 1353, 1359, 1359, 2061, 2061, 2061, 2061, 2193, 2193]}}, "density_of_states": {"bin_width_cm-1": 200, "percent_of_modes": [11, 38, 15, 18, 0, 0, 9, 0, 0, 0, 9]}, "mean_frequency_cm-1": 630, "mean_frequency_by_element_cm-1": {"Cr": 288, "C": 867, "N": 626}, "debye_temperature_of_the_mean_frequency_K": 1209, "widest_gap_cm-1": 681, "branch_groups": [{"branches": 38, "range_cm-1": [0, 424], "kinetic_energy_percent": {"N": 54, "Cr": 29, "C": 17}}, {"branches": 4, "range_cm-1": [431, 498], "kinetic_energy_percent": {"N": 54, "C": 27, "Cr": 19}}, {"branches": 6, "range_cm-1": [632, 649], "kinetic_energy_percent": {"C": 53, "N": 46}}, {"branches": 6, "range_cm-1": [689, 713], "kinetic_energy_percent": {"C": 52, "N": 47}}, {"branches": 6, "range_cm-1": [1344, 1370], "kinetic_energy_percent": {"N": 100}}, {"branches": 6, "range_cm-1": [2051, 2197], "kinetic_energy_percent": {"C": 72, "N": 28}}], "zero_point_energy_meV_per_atom": 117.2, "vibrational_free_energy_meV_per_atom": {"50 K": 117, "100 K": 116, "200 K": 111, "298 K": 101, "600 K": 38, "1000 K": -93}, "vibrational_entropy_J_per_K_mol_atoms": {"50 K": 0.5, "100 K": 2.3, "200 K": 7.9, "298 K": 13.2, "600 K": 25.7, "1000 K": 36.7}, "isochoric_heat_capacity_J_per_K_mol_atoms": {"50 K": 1.2, "100 K": 4.8, "200 K": 11.5, "298 K": 15.3, "600 K": 20.2, "1000 K": 22.6}, "isochoric_specific_heat_at_298_K_J_per_g_K": 0.749, "mean_on_site_force_constant_N_per_m": {"Cr": 300, "C": 883, "N": 536}, "rms_displacement_along_one_axis_at_298_K_Å": {"Cr": 0.068, "C": 0.079, "N": 0.087}, "rms_displacement_along_one_axis_at_0_K_Å": {"Cr": 0.038, "C": 0.055, "N": 0.058}, "rms_displacement_by_axis_at_298_K_Å": {"Cr": {"c": 0.059, "perpendicular to c": 0.072}, "C": {"c": 0.069, "perpendicular to c": 0.084}, "N": {"c": 0.071, "perpendicular to c": 0.094}}}, "structure": {"cell": {"a": 5.497, "c": 27.957}, "sites": [["Cr", "12c", 0, 0, 0.1652], ["C", "18e", 0.3165, 0, 0.25], ["N", "36f", 0.0018, 0.3811, 0.5405]], "relaxed_in": "r²SCAN", "starting_structure": "a calculated one from the Materials Project"}, "ground_state": {"method": "r²SCAN", "program": "dft", "energy_above_hull_meV_per_atom": 51, "magnetic_order": "ferromagnetic"}, "notes_on_the_results": {"notes": ["The optical frequencies at Γ are without the shift of the longitudinal modes, which takes none above the highest.", "The zone's boundary is listed only where a wave doubles the cell. The softest mode there has 50% of its kinetic energy on Cr and 41% on N, and moves the atoms mostly perpendicular to c.", "The forces are those of its calculated ferromagnetic order at 0 K.", "The remaining notes are on the crystal's structure and ground state.", "Without a U, the gap in r²SCAN of a compound with moments on an open d shell can be several times too narrow."]}, "run_times": {"this_property": ["r²SCAN single point, 53 runs (spin-polarised): from 15 s (22 atoms, 128 k-points) to 91 s (44 atoms, 64 k-points) on 16 vCPUs (AMD EPYC), summing to 46 min.", "PBEsol+U single point, 2 runs (22 atoms, spin-polarised): 11 s (49 k-points) and 19 s (196 k-points) on 4 vCPUs (AMD EPYC).", "PBEsol+U relaxation (22 atoms, 49 k-points, spin-polarised, 6 steps): 8 s on 16 vCPUs (AMD EPYC).", "PBEsol+U single point with band energies, 4 runs (22 atoms, 196 k-points, spin-polarised): from 11 s (bands at 38 k-points) to 14 s (bands at 15 k-points) on 16 vCPUs (AMD EPYC), summing to 50 s.", "PBEsol+U DFPT permittivity and Born charges with their ground state (22 atoms, 64 k-points, 256-point k-mesh for the field's response in a reduced basis, spin-polarised): 3.9 min on 16 vCPUs (AMD EPYC).", "phonopy, phonon spectrum and thermal properties from given force constants (22 atoms): 18 s on 4 vCPUs (Intel Xeon).", "phonopy, phonon density of states from given force constants (22 atoms): 8 s on 4 vCPUs (Intel Xeon).", "phonopy, phonon dispersion from given force constants (22 atoms): 2 s on 4 vCPUs (Intel Xeon).", "Together these used 14 vCPU-hours."]}}